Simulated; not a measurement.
{"formula": "LaRhPt2", "space_group": "R-3m", "property": "plasma frequency and Fermi velocity", "method": {"name": "r²SCAN", "program": "The DFT code and BoltzTraP2 26.3.1", "known_error": "In our tests on 28 metals, its plasma frequencies missed the measured ones by 13% in the median and were mostly too high, most of all in the magnets Fe and FeSn, at 1.7 and 2.6 times the measured."}, "notes": ["BoltzTraP2 interpolated the bands from 663 irreducible k-points. The sums over the Fermi surface are at 300 K, without spin–orbit coupling. The plasma frequency is Drude's, unscreened. All electrons are taken to have one mean free path λ, which isn't calculated. Correlations that make electrons heavier are left out."], "values": {"plasma_frequency_eV": 2.88, "rms_fermi_velocity_1e5_m_per_s": 3.01, "resistivity_times_mean_free_path_1e-16_ohm_m2": 19.7, "lowest_plasma_frequency_eV": 2.67, "highest_plasma_frequency_eV": 2.98, "resistivity_times_mean_free_path_along_best_axis_1e-16_ohm_m2": 19.1, "resistivity_times_mean_free_path_along_worst_axis_1e-16_ohm_m2": 21.1}, "structure": {"cell": {"a": 5.41, "c": 26.794}, "sites": [["La", "3a", 0, 0, 0], ["La", "6c", 0, 0, 0.1403], ["Rh", "3b", 0, 0, 0.5], ["Rh", "6c", 0, 0, 0.3323], ["Pt", "18h", 0.1658, 0.8342, 0.2511]], "relaxed_in": "r²SCAN", "starting_structure": "a calculated one from the Open Quantum Materials Database"}, "ground_state": {"method": "r²SCAN", "program": "dft", "energy_above_hull_meV_per_atom": 16, "magnetic_order": "none"}, "notes_on_the_results": {"notes": ["The plasma frequency is 2.98 eV in the ab plane and 2.67 along c, with a root mean square of 2.88. On their own k-mesh, these sums have 0.66 states per eV and atom at the Fermi level.", "The resistivity times λ is 19.1 × 10⁻¹⁶ Ω m² in the ab plane and 21.1 along c, with a harmonic mean of 19.7."]}, "run_times": {"this_property": ["r²SCAN single point with band energies, 7 runs (12 atoms, 242 k-points): from 9 s (bands at 48 k-points) to 49 s (bands at 663 k-points) on 16 vCPUs (AMD EPYC), summing to 3.0 min.", "BoltzTraP2, band interpolation and Boltzmann transport, 4 runs (12 atoms, 7 bands): from 2 s (48 irreducible k-points) to 4 s (663 irreducible k-points) on 4 vCPUs (Intel Xeon), summing to 11 s.", "Together these used 50 vCPU-minutes."]}}